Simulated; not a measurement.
{"title": "W dissolved in Au", "series": ["Guests in Au, on the host's site", "W in elemental metals, on the host's site"], "method": "Plane-wave PAW DFT in our DFT code, in a neutral periodic cell of the ideal crystal, of fixed size, at 0 K, with no zero-point energy or spin–orbit coupling. The learned potential PET-MAD-S 1.6 proposed starting structures, and gives none of the values. r²SCAN relaxed them with quicker settings: a 2×2×2 k-mesh, a smearing of 0.2 eV, coarser grids, larger cores for a host's late metals, and plane waves that fade out around 390 eV. r²SCAN's energies are single points at those structures, on a 6×6×6 mesh (interpolated from a coarser one) with that cutoff at 450 eV and a search for lower electronic and magnetic states, and are extrapolated from a smearing of 0.1 eV to none. PBEsol, RPBE and optB86b-vdW gave single points on the coarse mesh, with spin only where r²SCAN has moments and with those structures stretched to each one's own lattice, and take r²SCAN's correction for the mesh.", "definitions": "A solution energy is that of putting one guest atom in the crystal, and is positive where that costs energy. The guest comes from body-centred cubic W. A removed host atom joins the host. A relaxation volume is by how much the defect would swell a free crystal, from the cell's pressure. The strain energy is roughly what that swelling would take off the solution energy, and hasn't been taken off. A route's highest saddle includes the making of any vacancy, and so is its activation energy in equilibrium, along its easiest direction. Routes and sites that aren't listed aren't compared, and may be lower.", "known_errors": "These solution energies haven't been checked against measurements. In metals, solutes' activation energies by vacancies were on average 6% off the measured ones, and their differences 74%. That misses our mark for the differences. In tests, a final mesh 1.6 times as dense moved 9 solution energies by 0.03 eV on average (0.9% of their size, and 0.06 eV at most). Cells of twice the size moved 15 solution energies by 0.05 eV on average (1.4% of their size, and 0.19 eV at most). VASP in our DFT code's place moved 9 solution energies by 0.01 eV on average (0.3% of their size, and 0.03 eV at most).", "host": {"name": "Au", "structure": "face-centred cubic", "space_group": "Fm-3m (225)", "r²SCAN lattice constants, Å": [4.125, 4.125, 4.125], "r²SCAN bulk modulus, GPa": 154, "supercell": "108 sites, at least 12.37 Å from their images"}, "sites": {"on the Au site": {"solution energy, eV": {"r²SCAN": 2.28, "PBEsol": 1.78, "RPBE": 2.19, "optB86b-vdW": 1.96}, "agreement": "r²SCAN, PBEsol, RPBE and optB86b-vdW put it from 1.78 to 2.28 eV, a spread of 22% of r²SCAN's value.", "in r²SCAN": {"guest's nearest atoms' distances, Å": {"Au": [2.87, 2.87, 2.87, 2.87, 2.87, 2.87, 2.87, 2.87, 2.87, 2.87, 2.87, 2.87]}, "guest's Bader charge, e": 1.19, "guest's Bader volume, Å³": 14.7, "guest's moment, μB": 1.6, "relaxation volume, Å³": -0.5, "guest's moment in the other methods, μB": {"PBEsol": 0.0, "RPBE": 0.99, "optB86b-vdW": 0.0}, "those distances in the perfect crystal, Å": {"Au": [2.92, 2.92, 2.92, 2.92, 2.92, 2.92, 2.92, 2.92, 2.92, 2.92, 2.92, 2.92]}, "guest's distance from the site, Å": 0.0, "largest move of a host atom, Å": 0.06, "strain energy of the fixed cell, eV": 0.0, "atoms around the guest (x y z from it, Å)": "Au 0.00 2.03 2.03; Au 0.00 2.03 -2.03; Au 0.00 -2.03 2.03; Au 0.00 -2.03 -2.03; Au 2.03 -2.03 0.00; Au -2.03 -2.03 0.00; Au -2.03 0.00 2.03; Au 2.03 0.00 2.03; Au -2.03 0.00 -2.03; Au 2.03 2.03 0.00; Au 2.03 0.00 -2.03; Au -2.03 2.03 0.00"}}}, "compared": {"each route's highest saddle over the guest on its lowest site, eV": {"by vacancies": {"r²SCAN": 1.83, "PBEsol": 2.49, "RPBE": 1.7, "optB86b-vdW": 2.27}}}, "run_times": ["r²SCAN relaxation of the perfect supercell, in our DFT code (108 atoms): 112 s on 16 vCPUs (AMD EPYC).", "r²SCAN single points at the full cutoff, on the fine mesh with a search for lower electronic states, and on the coarse mesh, in our DFT code, 2 runs (108 atoms): 36 to 39 s each on one H100.", "single points in PBEsol, RPBE, optB86b-vdW, in our DFT code, 2 runs (108 atoms): 16 to 40 s each on one H100.", "relaxations of a reference crystal or molecule in each functional, in our DFT code, 4 runs (1 atoms): 5 to 14 s each on 8 vCPUs (AMD EPYC, Intel Xeon).", "a search for single sites' forms with the learned potential PET-MAD-S 1.6, which only proposes structures (108 atoms): 152 s on 4 vCPUs (AMD EPYC).", "r²SCAN relaxations of one site, in our DFT code (108 atoms): 476 s on 8 vCPUs (AMD EPYC 9755)."]}